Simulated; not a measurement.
{"material": "amorphous Al₀.₇Si₀.₃N₁.₁ on 4H-SiC", "family": "amorphous insulators on GaN and silicon carbide", "design": {"channel": "4H-SiC", "host": "Al", "guest": "Si", "share": 0.3, "nitrogen": 1}, "what": "one periodic stack of partly crystallised Al₀.₇Si₀.₃N₁.₁ and 4H-SiC(0001), with two interfaces", "formula": "Al42C120H24N74Si138", "method": "Quenched from the melt with the learned potential PET-MAD, and partly relaxed in r²SCAN with the channel's inner planes held. The barriers use this stack's line-up, HSE06 edges for the channel, and dielectric-dependent PBE0 edges for the vibrating glass. The channel is two mirrored halves, whose backs are capped with hydrogen and face each other across a gap.", "check_against_measurements": {"summary": "Barriers for holes were compared with 18 photoemission values from three groups, mostly of simple oxides on GaN. A change of insulator within one group's values was 0.63 eV off, against 1.03 eV for predicting no change, but among the metal oxides alone it was hardly better than predicting no change. Barriers for electrons failed the same check (1.6 eV off, no better than no change), and oxynitrides, the interface's own dipole and the other properties are unchecked.", "properties": {"barrier for holes": {"bar": "missed, with an error in a change of 0.63 eV, where 0.5 was allowed and predicting no change gives 1.03", "least_change_taken_as_resolved": "0.65 eV"}}, "failed": {"barrier for electrons": "an error in a change of 1.63 eV, against a bar of 0.50 and 1.60 for predicting no change"}}, "known_limit": "Against 12 measured cases on GaN and SiC, ten of this method's conduction edges were within about 0.8 eV, as often high as low. MgO's was about 3 eV too low, and that of an oxide of Al and Ti 1.5 eV too high. So a change in the barrier for electrons between insulators was no better than predicting none.", "caveats": ["By our own rule, a cell is partly crystallised if its cations' strongest Bragg peak is over half a perfect crystal's. Glassy ones have 0.15 to 0.4 of it, and some lie between.", "The hybrid's gaps of these glasses can miss those of real films by about 2 eV either way. Silica's is 9.9 eV against a measured 8.9 (Afanas'ev and Stesmans, 2000), and MgO's barriers on GaN are 2.3 eV for holes and 0.1 for electrons, against a measured 1.2 and 2.8 (Supardan and colleagues, 2019)."], "quench_ps": 13.8, "partly_crystallised": true, "strongest_bragg_peak_of_the_cations": 0.509, "barriers_ev": {"electrons": -0.018, "holes": 1.095}, "r2scan_gap_at_one_k_point_ev": 2.381, "largest_force_left_ev_angstrom": 0.08, "structure_from_learned_potential": {"lattice_angstrom": [[9.228, 5.328, 0.0], [-9.228, 5.328, 0.0], [0.0, 0.0, 45.056]], "sites_fractional": [["Si", 0.996, 0.5072, 0.6081], ["Si", 0.1629, 0.8372, 0.607], ["Si", 0.9971, 0.0058, 0.6081], ["Si", 0.1632, 0.3396, 0.6096], ["Si", 0.3323, 0.6741, 0.609], ["Si", 0.3296, 0.1721, 0.608], ["Si", 0.4974, 0.5008, 0.6086], ["Si", 0.6672, 0.8386, 0.6097], ["Si", 0.4959, 0.0015, 0.6095], ["Si", 0.6606, 0.3353, 0.6105], ["Si", 0.8319, 0.6694, 0.6085], ["Si", 0.8315, 0.1712, 0.6081], ["C", 0.1645, 0.6708, 0.5939], ["C", 0.3309, 0.0035, 0.5944], ["C", 0.1636, 0.1723, 0.5942], ["C", 0.3319, 0.5048, 0.5952], ["C", 0.4998, 0.8376, 0.5946], ["C", 0.498, 0.3364, 0.5941], ["C", 0.6643, 0.6693, 0.5951], ["C", 0.8308, 0.0049, 0.5941], ["C", 0.6634, 0.1695, 0.5956], ["C", 0.828, 0.5011, 0.5944], ["C", 0.9971, 0.8374, 0.5939], ["C", 0.997, 0.3386, 0.5947], ["Si", 0.1664, 0.6673, 0.5523], ["Si", 0.333, 0.0004, 0.5525], ["Si", 0.1662, 0.1679, 0.5526], ["Si", 0.3332, 0.5008, 0.5529], ["Si", 0.5002, 0.8341, 0.5529], ["Si", 0.5, 0.334, 0.5525], ["Si", 0.6661, 0.667, 0.5529], ["Si", 0.8327, 0.0008, 0.5524], ["Si", 0.6659, 0.167, 0.553], ["Si", 0.8319, 0.4996, 0.5527], ["Si", 0.9996, 0.834, 0.5523], ["Si", 0.9995, 0.3341, 0.5526], ["C", 0.1667, 0.5, 0.5385], ["C", 0.3333, 0.8333, 0.5385], ["C", 0.1667, 1.0, 0.5385], ["C", 0.3333, 0.3333, 0.5385], ["C", 0.5, 0.6667, 0.5385], ["C", 0.5, 0.1667, 0.5385], ["C", 0.6667, 0.5, 0.5385], ["C", 0.8333, 0.8333, 0.5385], ["C", 0.6667, 1.0, 0.5385], ["C", 0.8333, 0.3333, 0.5385], ["C", 0.0, 0.6667, 0.5385], ["C", 0.0, 0.1667, 0.5385], ["Si", 0.1667, 0.5, 0.4965], ["Si", 0.3333, 0.8333, 0.4965], ["Si", 0.1667, 1.0, 0.4965], ["Si", 0.3333, 0.3333, 0.4965], ["Si", 0.5, 0.6667, 0.4965], ["Si", 0.5, 0.1667, 0.4965], ["Si", 0.6667, 0.5, 0.4965], ["Si", 0.8333, 0.8333, 0.4965], ["Si", 0.6667, 1.0, 0.4965], ["Si", 0.8333, 0.3333, 0.4965], ["Si", 0.0, 0.6667, 0.4965], ["Si", 0.0, 0.1667, 0.4965], ["C", 0.1667, 0.6667, 0.4825], ["C", 0.3333, 0.0, 0.4825], ["C", 0.1667, 0.1667, 0.4825], ["C", 0.3333, 0.5, 0.4825], ["C", 0.5, 0.8333, 0.4825], ["C", 0.5, 0.3333, 0.4825], ["C", 0.6667, 0.6667, 0.4825], ["C", 0.8333, 0.0, 0.4825], ["C", 0.6667, 0.1667, 0.4825], ["C", 0.8333, 0.5, 0.4825], ["C", 0.0, 0.8333, 0.4825], ["C", 0.0, 0.3333, 0.4825], ["Si", 0.1667, 0.6667, 0.4406], ["Si", 0.3333, 0.0, 0.4406], ["Si", 0.1667, 0.1667, 0.4406], ["Si", 0.3333, 0.5, 0.4406], ["Si", 0.5, 0.8333, 0.4406], ["Si", 0.5, 0.3333, 0.4406], ["Si", 0.6667, 0.6667, 0.4406], ["Si", 0.8333, 0.0, 0.4406], ["Si", 0.6667, 0.1667, 0.4406], ["Si", 0.8333, 0.5, 0.4406], ["Si", 0.0, 0.8333, 0.4406], ["Si", 0.0, 0.3333, 0.4406], ["C", 1.0, 0.5, 0.4267], ["C", 0.1667, 0.8333, 0.4267], ["C", 0.0, 0.0, 0.4267], ["C", 0.1667, 0.3333, 0.4267], ["C", 0.3333, 0.6667, 0.4267], ["C", 0.3333, 0.1667, 0.4267], ["C", 0.5, 0.5, 0.4267], ["C", 0.6667, 0.8333, 0.4267], ["C", 0.5, 1.0, 0.4267], ["C", 0.6667, 0.3333, 0.4267], ["C", 0.8333, 0.6667, 0.4267], ["C", 0.8333, 0.1667, 0.4267], ["Si", 1.0, 0.5, 0.3847], ["Si", 0.1667, 0.8333, 0.3847], ["Si", 0.0, 0.0, 0.3847], ["Si", 0.1667, 0.3333, 0.3847], ["Si", 0.3333, 0.6667, 0.3847], ["Si", 0.3333, 0.1667, 0.3847], ["Si", 0.5, 0.5, 0.3847], ["Si", 0.6667, 0.8333, 0.3847], ["Si", 0.5, 1.0, 0.3847], ["Si", 0.6667, 0.3333, 0.3847], ["Si", 0.8333, 0.6667, 0.3847], ["Si", 0.8333, 0.1667, 0.3847], ["C", 0.1667, 0.6667, 0.3707], ["C", 0.3333, 0.0, 0.3707], ["C", 0.1667, 0.1667, 0.3707], ["C", 0.3333, 0.5, 0.3707], ["C", 0.5, 0.8333, 0.3707], ["C", 0.5, 0.3333, 0.3707], ["C", 0.6667, 0.6667, 0.3707], ["C", 0.8333, 0.0, 0.3707], ["C", 0.6667, 0.1667, 0.3707], ["C", 0.8333, 0.5, 0.3707], ["C", 0.0, 0.8333, 0.3707], ["C", 0.0, 0.3333, 0.3707], ["H", 0.1667, 0.6667, 0.347], ["H", 0.3333, 0.0, 0.347], ["H", 0.1667, 0.1667, 0.347], ["H", 0.3333, 0.5, 0.347], ["H", 0.5, 0.8333, 0.347], ["H", 0.5, 0.3333, 0.347], ["H", 0.6667, 0.6667, 0.347], ["H", 0.8333, 0.0, 0.347], ["H", 0.6667, 0.1667, 0.347], ["H", 0.8333, 0.5, 0.347], ["H", 0.0, 0.8333, 0.347], ["H", 0.0, 0.3333, 0.347], ["Si", 0.0067, 0.5042, 0.9982], ["Si", 0.1704, 0.8325, 0.999], ["Si", 0.0046, 0.0012, 0.0006], ["Si", 0.1719, 0.3353, 0.9998], ["Si", 0.3373, 0.6687, 0.9984], ["Si", 0.3365, 0.1677, 0.0005], ["Si", 0.5038, 0.5018, 0.0004], ["Si", 0.6721, 0.8351, 0.9982], ["Si", 0.5051, 0.0021, 0.9989], ["Si", 0.6714, 0.3343, 0.0012], ["Si", 0.8359, 0.6668, 0.9986], ["Si", 0.8373, 0.1698, 0.0004], ["C", 0.1714, 0.6691, 0.014], ["C", 0.3363, 0.0005, 0.0133], ["C", 0.1704, 0.1672, 0.0145], ["C", 0.3381, 0.5024, 0.0141], ["C", 0.5047, 0.8357, 0.0128], ["C", 0.5031, 0.3341, 0.0139], ["C", 0.6701, 0.6673, 0.0135], ["C", 0.8379, 0.002, 0.014], ["C", 0.6695, 0.1682, 0.0147], ["C", 0.8366, 0.5015, 0.0135], ["C", 0.0024, 0.8325, 0.0132], ["C", 0.0049, 0.3365, 0.0135], ["Si", 0.1676, 0.6671, 0.0554], ["Si", 0.3337, 0.9996, 0.0555], ["Si", 0.1671, 0.1667, 0.0561], ["Si", 0.3341, 0.5008, 0.0557], ["Si", 0.5008, 0.8338, 0.055], ["Si", 0.5004, 0.3335, 0.0561], ["Si", 0.6673, 0.667, 0.0555], ["Si", 0.8339, 0.0002, 0.0557], ["Si", 0.667, 0.1667, 0.0561], ["Si", 0.8341, 0.5005, 0.0556], ["Si", 0.0001, 0.8327, 0.0555], ["Si", 0.0011, 0.3343, 0.0554], ["C", 0.1667, 0.5, 0.0697], ["C", 0.3333, 0.8333, 0.0697], ["C", 0.1667, 1.0, 0.0697], ["C", 0.3333, 0.3333, 0.0697], ["C", 0.5, 0.6667, 0.0697], ["C", 0.5, 0.1667, 0.0697], ["C", 0.6667, 0.5, 0.0697], ["C", 0.8333, 0.8333, 0.0697], ["C", 0.6667, 1.0, 0.0697], ["C", 0.8333, 0.3333, 0.0697], ["C", 0.0, 0.6667, 0.0697], ["C", 0.0, 0.1667, 0.0697], ["Si", 0.1667, 0.5, 0.1118], ["Si", 0.3333, 0.8333, 0.1118], ["Si", 0.1667, 1.0, 0.1118], ["Si", 0.3333, 0.3333, 0.1118], ["Si", 0.5, 0.6667, 0.1118], ["Si", 0.5, 0.1667, 0.1118], ["Si", 0.6667, 0.5, 0.1118], ["Si", 0.8333, 0.8333, 0.1118], ["Si", 0.6667, 1.0, 0.1118], ["Si", 0.8333, 0.3333, 0.1118], ["Si", 0.0, 0.6667, 0.1118], ["Si", 0.0, 0.1667, 0.1118], ["C", 0.1667, 0.6667, 0.1258], ["C", 0.3333, 0.0, 0.1258], ["C", 0.1667, 0.1667, 0.1258], ["C", 0.3333, 0.5, 0.1258], ["C", 0.5, 0.8333, 0.1258], ["C", 0.5, 0.3333, 0.1258], ["C", 0.6667, 0.6667, 0.1258], ["C", 0.8333, 0.0, 0.1258], ["C", 0.6667, 0.1667, 0.1258], ["C", 0.8333, 0.5, 0.1258], ["C", 0.0, 0.8333, 0.1258], ["C", 0.0, 0.3333, 0.1258], ["Si", 0.1667, 0.6667, 0.1677], ["Si", 0.3333, 0.0, 0.1677], ["Si", 0.1667, 0.1667, 0.1677], ["Si", 0.3333, 0.5, 0.1677], ["Si", 0.5, 0.8333, 0.1677], ["Si", 0.5, 0.3333, 0.1677], ["Si", 0.6667, 0.6667, 0.1677], ["Si", 0.8333, 0.0, 0.1677], ["Si", 0.6667, 0.1667, 0.1677], ["Si", 0.8333, 0.5, 0.1677], ["Si", 0.0, 0.8333, 0.1677], ["Si", 0.0, 0.3333, 0.1677], ["C", 1.0, 0.5, 0.1815], ["C", 0.1667, 0.8333, 0.1815], ["C", 0.0, 0.0, 0.1815], ["C", 0.1667, 0.3333, 0.1815], ["C", 0.3333, 0.6667, 0.1815], ["C", 0.3333, 0.1667, 0.1815], ["C", 0.5, 0.5, 0.1815], ["C", 0.6667, 0.8333, 0.1815], ["C", 0.5, 1.0, 0.1815], ["C", 0.6667, 0.3333, 0.1815], ["C", 0.8333, 0.6667, 0.1815], ["C", 0.8333, 0.1667, 0.1815], ["Si", 1.0, 0.5, 0.2235], ["Si", 0.1667, 0.8333, 0.2235], ["Si", 0.0, 0.0, 0.2235], ["Si", 0.1667, 0.3333, 0.2235], ["Si", 0.3333, 0.6667, 0.2235], ["Si", 0.3333, 0.1667, 0.2235], ["Si", 0.5, 0.5, 0.2235], ["Si", 0.6667, 0.8333, 0.2235], ["Si", 0.5, 1.0, 0.2235], ["Si", 0.6667, 0.3333, 0.2235], ["Si", 0.8333, 0.6667, 0.2235], ["Si", 0.8333, 0.1667, 0.2235], ["C", 0.1667, 0.6667, 0.2375], ["C", 0.3333, 0.0, 0.2375], ["C", 0.1667, 0.1667, 0.2375], ["C", 0.3333, 0.5, 0.2375], ["C", 0.5, 0.8333, 0.2375], ["C", 0.5, 0.3333, 0.2375], ["C", 0.6667, 0.6667, 0.2375], ["C", 0.8333, 0.0, 0.2375], ["C", 0.6667, 0.1667, 0.2375], ["C", 0.8333, 0.5, 0.2375], ["C", 0.0, 0.8333, 0.2375], ["C", 0.0, 0.3333, 0.2375], ["H", 0.1667, 0.6667, 0.2613], ["H", 0.3333, 0.0, 0.2613], ["H", 0.1667, 0.1667, 0.2613], ["H", 0.3333, 0.5, 0.2613], ["H", 0.5, 0.8333, 0.2613], ["H", 0.5, 0.3333, 0.2613], ["H", 0.6667, 0.6667, 0.2613], ["H", 0.8333, 0.0, 0.2613], ["H", 0.6667, 0.1667, 0.2613], ["H", 0.8333, 0.5, 0.2613], ["H", 0.0, 0.8333, 0.2613], ["H", 0.0, 0.3333, 0.2613], ["N", 0.7794, 0.2747, 0.7958], ["N", 0.4909, 0.1726, 0.759], ["N", 0.239, 0.1357, 0.7979], ["N", 0.1534, 0.1672, 0.9111], ["N", 0.1889, 0.3281, 0.9624], ["N", 0.9977, 0.0146, 0.6462], ["N", 0.174, 0.6417, 0.901], ["Al", 0.0, 0.7847, 0.7724], ["Al", 0.3315, 0.6967, 0.7145], ["N", 0.8164, 0.158, 0.9628], ["Al", 0.5006, 0.4901, 0.8904], ["N", 0.6781, 0.1627, 0.9095], ["Al", 0.6055, 0.5912, 0.7879], ["N", 0.9751, 0.8651, 0.8056], ["N", 0.6378, 0.4512, 0.7995], ["N", 0.8376, 0.1754, 0.6485], ["Al", 0.1511, 0.9711, 0.8244], ["Si", 0.0036, 0.3631, 0.6602], ["Si", 0.8268, 0.791, 0.8293], ["Al", 0.024, 0.0088, 0.8879], ["Al", 0.69, 0.9926, 0.7201], ["Al", 0.3171, 0.5565, 0.7747], ["Al", 0.1537, 0.3229, 0.8951], ["Al", 0.5803, 0.2606, 0.7241], ["N", 0.6948, 0.8462, 0.6475], ["Si", 0.8498, 0.3204, 0.7177], ["Si", 0.5066, 0.3366, 0.9466], ["Si", 0.6365, 0.4526, 0.838], ["N", 0.8614, 0.9183, 0.8557], ["N", 0.3103, 0.6136, 0.8495], ["N", 0.1834, 0.8148, 0.8372], ["Si", 0.1547, 0.2334, 0.7832], ["N", 0.529, 0.8071, 0.7252], ["N", 0.5102, 0.0266, 0.9606], ["Al", 0.9981, 0.6391, 0.829], ["Al", 0.8901, 0.4413, 0.7696], ["Al", 0.6623, 0.3212, 0.8919], ["Al", 0.1992, 0.7144, 0.7693], ["Al", 0.8383, 0.008, 0.9471], ["N", 0.2065, 0.5828, 0.745], ["N", 0.1604, 0.8339, 0.6469], ["N", 0.8384, 0.6671, 0.9587], ["Si", 0.8431, 0.1708, 0.7768], ["N", 0.1748, 0.8379, 0.9597], ["N", 0.4958, 0.4925, 0.6483], ["Al", 0.3191, 0.7582, 0.8288], ["Al", 0.8136, 0.3044, 0.8378], ["N", 0.1874, 0.8737, 0.753], ["Al", 0.1621, 0.0223, 0.6607], ["N", 0.0073, 0.6217, 0.7863], ["N", 0.3271, 0.6555, 0.961], ["N", 0.6649, 0.6363, 0.703], ["N", 0.325, 0.1794, 0.6459], ["Al", 0.8432, 0.6657, 0.8884], ["Al", 0.1958, 0.8976, 0.8802], ["Al", 0.5511, 0.8182, 0.7687], ["N", 0.8523, 0.4998, 0.902], ["N", 0.6959, 0.7719, 0.8034], ["N", 0.6916, 0.8346, 0.9609], ["N", 0.1834, 0.2587, 0.7444], ["Si", 0.5232, 0.6351, 0.7203], ["N", 0.1519, 0.0136, 0.7032], ["N", 0.6609, 0.3184, 0.8511], ["Si", 0.9885, 0.6699, 0.6615], ["Al", 0.3331, 0.5198, 0.6621], ["N", 0.1568, 0.3658, 0.6474], ["Al", 0.1747, 0.662, 0.9435], ["N", 0.5089, 0.4949, 0.9605], ["N", 0.456, 0.2868, 0.6999], ["Si", 0.8383, 0.1702, 0.8929], ["Al", 0.1625, 0.4419, 0.8353], ["N", 0.5291, 0.3536, 0.9104], ["Al", 0.8473, 0.9181, 0.7793], ["N", 0.4846, 0.9928, 0.6482], ["N", 0.9319, 0.305, 0.7503], ["Al", 0.847, 0.5017, 0.9443], ["Al", 0.6482, 0.1572, 0.6638], ["Al", 0.6731, 0.6727, 0.9435], ["N", 0.5075, 0.8149, 0.8886], ["N", 0.1302, 0.272, 0.8535], ["N", 0.6667, 0.3298, 0.9606], ["N", 0.3404, 0.1763, 0.96], ["N", 0.1883, 0.0527, 0.8603], ["N", 0.9884, 0.3336, 0.9014], ["Al", 0.6777, 0.6686, 0.6626], ["Al", 0.3081, 0.0632, 0.7691], ["N", 0.9919, 0.7197, 0.6994], ["Al", 0.3389, 0.0013, 0.9439], ["N", 0.9906, 0.5124, 0.6471], ["N", 0.8119, 0.6315, 0.8453], ["N", 0.0066, 0.5195, 0.9612], ["N", 0.206, 0.402, 0.7975], ["Al", 0.5104, 0.9748, 0.9018], ["N", 0.0116, 0.8338, 0.9018], ["N", 0.3721, 0.7589, 0.7897], ["Si", 0.3377, 0.6522, 0.8863], ["N", 0.3548, 0.5398, 0.7022], ["N", 0.7816, 0.4346, 0.7331], ["N", 0.809, 0.1513, 0.8554], ["N", 0.348, 0.9777, 0.9048], ["N", 0.6846, 0.1697, 0.7062], ["N", 0.8807, 0.8084, 0.747], ["Al", 0.0101, 0.8351, 0.9436], ["N", 0.0177, 0.0103, 0.9611], ["N", 0.6317, 0.3134, 0.6488], ["N", 0.9621, 0.1248, 0.7949], ["N", 0.3333, 0.6864, 0.6472], ["N", 0.9959, 0.4786, 0.8472], ["N", 0.3371, 0.5001, 0.9041], ["N", 0.2936, 0.8307, 0.6976], ["Al", 0.275, 0.2126, 0.7159], ["Si", 0.8436, 0.0047, 0.6611], ["Al", 0.9469, 0.9237, 0.7132], ["Al", 0.9429, 0.1135, 0.8393], ["Al", 0.8129, 0.6254, 0.7205], ["Si", 0.0078, 0.4931, 0.8885], ["N", 0.8442, 0.0019, 0.6988], ["N", 0.4734, 0.4241, 0.8513], ["Al", 0.6065, 0.2756, 0.7893], ["Al", 0.2919, 0.2477, 0.8487], ["Si", 0.1703, 0.1737, 0.9472], ["Si", 0.1638, 0.8575, 0.713], ["Si", 0.3312, 0.8384, 0.6603], ["Si", 0.4797, 0.3178, 0.6621], ["N", 0.8404, 0.0183, 0.9065], ["N", 0.8402, 0.6678, 0.6466], ["N", 0.0008, 0.3737, 0.6972], ["Al", 0.3338, 0.5014, 0.9462], ["Al", 0.7007, 0.8495, 0.8862], ["N", 0.6766, 0.6698, 0.9013], ["Al", 0.1236, 0.392, 0.7292], ["N", 0.4973, 0.6021, 0.7592], ["N", 0.7258, 0.9997, 0.7625], ["Si", 0.6735, 0.1661, 0.9488]]}, "structure_after_r2scan": {"lattice_angstrom": [[9.228, 5.328, 0.0], [-9.228, 5.328, 0.0], [0.0, 0.0, 45.056]], "sites_fractional": [["Si", 0.9963, 0.5034, 0.608], ["Si", 0.1632, 0.8335, 0.6068], ["Si", 0.9976, 0.0022, 0.608], ["Si", 0.1633, 0.3359, 0.6093], ["Si", 0.3328, 0.6704, 0.6088], ["Si", 0.3297, 0.1689, 0.608], ["Si", 0.498, 0.4973, 0.6084], ["Si", 0.6673, 0.8346, 0.6096], ["Si", 0.4956, 0.9975, 0.6093], ["Si", 0.661, 0.3315, 0.6103], ["Si", 0.8328, 0.6661, 0.6084], ["Si", 0.8318, 0.1674, 0.608], ["C", 0.1648, 0.6674, 0.594], ["C", 0.331, 0.0007, 0.5945], ["C", 0.1639, 0.1691, 0.5942], ["C", 0.3325, 0.5014, 0.5952], ["C", 0.5002, 0.8344, 0.5946], ["C", 0.4982, 0.333, 0.5941], ["C", 0.6647, 0.666, 0.5952], ["C", 0.8313, 0.0014, 0.5942], ["C", 0.6639, 0.1661, 0.5956], ["C", 0.8285, 0.498, 0.5944], ["C", 0.9977, 0.8345, 0.594], ["C", 0.9969, 0.3351, 0.5946], ["Si", 0.1664, 0.6668, 0.5522], ["Si", 0.3329, 1.0, 0.5525], ["Si", 0.1662, 0.1674, 0.5525], ["Si", 0.3334, 0.5004, 0.5528], ["Si", 0.5004, 0.8336, 0.5527], ["Si", 0.5, 0.3335, 0.5524], ["Si", 0.6661, 0.6664, 0.5528], ["Si", 0.8328, 0.0003, 0.5524], ["Si", 0.666, 0.1665, 0.5529], ["Si", 0.8319, 0.4991, 0.5526], ["Si", 0.9997, 0.8336, 0.5522], ["Si", 0.9993, 0.3336, 0.5525], ["C", 0.1667, 0.5, 0.5385], ["C", 0.3333, 0.8333, 0.5385], ["C", 0.1667, 1.0, 0.5385], ["C", 0.3333, 0.3333, 0.5385], ["C", 0.5, 0.6667, 0.5385], ["C", 0.5, 0.1667, 0.5385], ["C", 0.6667, 0.5, 0.5385], ["C", 0.8333, 0.8333, 0.5385], ["C", 0.6667, 1.0, 0.5385], ["C", 0.8333, 0.3333, 0.5385], ["C", 0.0, 0.6667, 0.5385], ["C", 0.0, 0.1667, 0.5385], ["Si", 0.1667, 0.5, 0.4965], ["Si", 0.3333, 0.8333, 0.4965], ["Si", 0.1667, 1.0, 0.4965], ["Si", 0.3333, 0.3333, 0.4965], ["Si", 0.5, 0.6667, 0.4965], ["Si", 0.5, 0.1667, 0.4965], ["Si", 0.6667, 0.5, 0.4965], ["Si", 0.8333, 0.8333, 0.4965], ["Si", 0.6667, 1.0, 0.4965], ["Si", 0.8333, 0.3333, 0.4965], ["Si", 0.0, 0.6667, 0.4965], ["Si", 0.0, 0.1667, 0.4965], ["C", 0.1667, 0.6667, 0.4825], ["C", 0.3333, 0.0, 0.4825], ["C", 0.1667, 0.1667, 0.4825], ["C", 0.3333, 0.5, 0.4825], ["C", 0.5, 0.8333, 0.4825], ["C", 0.5, 0.3333, 0.4825], ["C", 0.6667, 0.6667, 0.4825], ["C", 0.8333, 0.0, 0.4825], ["C", 0.6667, 0.1667, 0.4825], ["C", 0.8333, 0.5, 0.4825], ["C", 0.0, 0.8333, 0.4825], ["C", 0.0, 0.3333, 0.4825], ["Si", 0.1667, 0.6667, 0.4406], ["Si", 0.3333, 0.0, 0.4406], ["Si", 0.1667, 0.1667, 0.4406], ["Si", 0.3333, 0.5, 0.4406], ["Si", 0.5, 0.8333, 0.4406], ["Si", 0.5, 0.3333, 0.4406], ["Si", 0.6667, 0.6667, 0.4406], ["Si", 0.8333, 0.0, 0.4406], ["Si", 0.6667, 0.1667, 0.4406], ["Si", 0.8333, 0.5, 0.4406], ["Si", 0.0, 0.8333, 0.4406], ["Si", 0.0, 0.3333, 0.4406], ["C", 1.0, 0.5, 0.4267], ["C", 0.1667, 0.8333, 0.4267], ["C", 0.0, 0.0, 0.4267], ["C", 0.1667, 0.3333, 0.4267], ["C", 0.3333, 0.6667, 0.4267], ["C", 0.3333, 0.1667, 0.4267], ["C", 0.5, 0.5, 0.4267], ["C", 0.6667, 0.8333, 0.4267], ["C", 0.5, 1.0, 0.4267], ["C", 0.6667, 0.3333, 0.4267], ["C", 0.8333, 0.6667, 0.4267], ["C", 0.8333, 0.1667, 0.4267], ["Si", 1.0, 0.5, 0.3847], ["Si", 0.1667, 0.8333, 0.3847], ["Si", 0.0, 0.0, 0.3847], ["Si", 0.1667, 0.3333, 0.3847], ["Si", 0.3333, 0.6667, 0.3847], ["Si", 0.3333, 0.1667, 0.3847], ["Si", 0.5, 0.5, 0.3847], ["Si", 0.6667, 0.8333, 0.3847], ["Si", 0.5, 1.0, 0.3847], ["Si", 0.6667, 0.3333, 0.3847], ["Si", 0.8333, 0.6667, 0.3847], ["Si", 0.8333, 0.1667, 0.3847], ["C", 0.1667, 0.6667, 0.3707], ["C", 0.3333, 0.0, 0.3707], ["C", 0.1667, 0.1667, 0.3707], ["C", 0.3333, 0.5, 0.3707], ["C", 0.5, 0.8333, 0.3707], ["C", 0.5, 0.3333, 0.3707], ["C", 0.6667, 0.6667, 0.3707], ["C", 0.8333, 0.0, 0.3707], ["C", 0.6667, 0.1667, 0.3707], ["C", 0.8333, 0.5, 0.3707], ["C", 0.0, 0.8333, 0.3707], ["C", 0.0, 0.3333, 0.3707], ["H", 0.1667, 0.6667, 0.347], ["H", 0.3333, 0.0, 0.347], ["H", 0.1667, 0.1667, 0.347], ["H", 0.3333, 0.5, 0.347], ["H", 0.5, 0.8333, 0.347], ["H", 0.5, 0.3333, 0.347], ["H", 0.6667, 0.6667, 0.347], ["H", 0.8333, 0.0, 0.347], ["H", 0.6667, 0.1667, 0.347], ["H", 0.8333, 0.5, 0.347], ["H", 0.0, 0.8333, 0.347], ["H", 0.0, 0.3333, 0.347], ["Si", 0.0045, 0.5019, 0.9983], ["Si", 0.1684, 0.8305, 0.9993], ["Si", 0.0026, 0.9994, 0.0008], ["Si", 0.1694, 0.3327, 0.9998], ["Si", 0.335, 0.6662, 0.9984], ["Si", 0.3345, 0.1655, 0.0007], ["Si", 0.5018, 0.4998, 0.0005], ["Si", 0.6698, 0.8327, 0.9983], ["Si", 0.503, 1.0, 0.9992], ["Si", 0.6697, 0.3322, 0.0014], ["Si", 0.834, 0.6648, 0.9988], ["Si", 0.8348, 0.1675, 0.0005], ["C", 0.1696, 0.6671, 0.0139], ["C", 0.3345, 0.9988, 0.0133], ["C", 0.1686, 0.1653, 0.0144], ["C", 0.336, 0.5003, 0.0139], ["C", 0.5027, 0.8336, 0.0127], ["C", 0.5016, 0.3323, 0.0137], ["C", 0.6683, 0.6654, 0.0135], ["C", 0.836, 0.0001, 0.0139], ["C", 0.6677, 0.1664, 0.0147], ["C", 0.8349, 0.4996, 0.0135], ["C", 0.0007, 0.8309, 0.0131], ["C", 0.0029, 0.3343, 0.0133], ["Si", 0.1673, 0.6668, 0.0555], ["Si", 0.3333, 0.9993, 0.0557], ["Si", 0.1668, 0.1663, 0.0561], ["Si", 0.3338, 0.5006, 0.0557], ["Si", 0.5004, 0.8334, 0.0551], ["Si", 0.5001, 0.3332, 0.0561], ["Si", 0.6669, 0.6666, 0.0556], ["Si", 0.8337, 0.0, 0.0557], ["Si", 0.6668, 0.1665, 0.0562], ["Si", 0.8338, 0.5001, 0.0556], ["Si", 0.9998, 0.8323, 0.0556], ["Si", 0.0008, 0.3339, 0.0554], ["C", 0.1667, 0.5, 0.0697], ["C", 0.3333, 0.8333, 0.0697], ["C", 0.1667, 1.0, 0.0697], ["C", 0.3333, 0.3333, 0.0697], ["C", 0.5, 0.6667, 0.0697], ["C", 0.5, 0.1667, 0.0697], ["C", 0.6667, 0.5, 0.0697], ["C", 0.8333, 0.8333, 0.0697], ["C", 0.6667, 1.0, 0.0697], ["C", 0.8333, 0.3333, 0.0697], ["C", 0.0, 0.6667, 0.0697], ["C", 0.0, 0.1667, 0.0697], ["Si", 0.1667, 0.5, 0.1118], ["Si", 0.3333, 0.8333, 0.1118], ["Si", 0.1667, 1.0, 0.1118], ["Si", 0.3333, 0.3333, 0.1118], ["Si", 0.5, 0.6667, 0.1118], ["Si", 0.5, 0.1667, 0.1118], ["Si", 0.6667, 0.5, 0.1118], ["Si", 0.8333, 0.8333, 0.1118], ["Si", 0.6667, 1.0, 0.1118], ["Si", 0.8333, 0.3333, 0.1118], ["Si", 0.0, 0.6667, 0.1118], ["Si", 0.0, 0.1667, 0.1118], ["C", 0.1667, 0.6667, 0.1258], ["C", 0.3333, 0.0, 0.1258], ["C", 0.1667, 0.1667, 0.1258], ["C", 0.3333, 0.5, 0.1258], ["C", 0.5, 0.8333, 0.1258], ["C", 0.5, 0.3333, 0.1258], ["C", 0.6667, 0.6667, 0.1258], ["C", 0.8333, 0.0, 0.1258], ["C", 0.6667, 0.1667, 0.1258], ["C", 0.8333, 0.5, 0.1258], ["C", 0.0, 0.8333, 0.1258], ["C", 0.0, 0.3333, 0.1258], ["Si", 0.1667, 0.6667, 0.1677], ["Si", 0.3333, 0.0, 0.1677], ["Si", 0.1667, 0.1667, 0.1677], ["Si", 0.3333, 0.5, 0.1677], ["Si", 0.5, 0.8333, 0.1677], ["Si", 0.5, 0.3333, 0.1677], ["Si", 0.6667, 0.6667, 0.1677], ["Si", 0.8333, 0.0, 0.1677], ["Si", 0.6667, 0.1667, 0.1677], ["Si", 0.8333, 0.5, 0.1677], ["Si", 0.0, 0.8333, 0.1677], ["Si", 0.0, 0.3333, 0.1677], ["C", 1.0, 0.5, 0.1815], ["C", 0.1667, 0.8333, 0.1815], ["C", 0.0, 0.0, 0.1815], ["C", 0.1667, 0.3333, 0.1815], ["C", 0.3333, 0.6667, 0.1815], ["C", 0.3333, 0.1667, 0.1815], ["C", 0.5, 0.5, 0.1815], ["C", 0.6667, 0.8333, 0.1815], ["C", 0.5, 1.0, 0.1815], ["C", 0.6667, 0.3333, 0.1815], ["C", 0.8333, 0.6667, 0.1815], ["C", 0.8333, 0.1667, 0.1815], ["Si", 1.0, 0.5, 0.2235], ["Si", 0.1667, 0.8333, 0.2235], ["Si", 0.0, 0.0, 0.2235], ["Si", 0.1667, 0.3333, 0.2235], ["Si", 0.3333, 0.6667, 0.2235], ["Si", 0.3333, 0.1667, 0.2235], ["Si", 0.5, 0.5, 0.2235], ["Si", 0.6667, 0.8333, 0.2235], ["Si", 0.5, 1.0, 0.2235], ["Si", 0.6667, 0.3333, 0.2235], ["Si", 0.8333, 0.6667, 0.2235], ["Si", 0.8333, 0.1667, 0.2235], ["C", 0.1667, 0.6667, 0.2375], ["C", 0.3333, 0.0, 0.2375], ["C", 0.1667, 0.1667, 0.2375], ["C", 0.3333, 0.5, 0.2375], ["C", 0.5, 0.8333, 0.2375], ["C", 0.5, 0.3333, 0.2375], ["C", 0.6667, 0.6667, 0.2375], ["C", 0.8333, 0.0, 0.2375], ["C", 0.6667, 0.1667, 0.2375], ["C", 0.8333, 0.5, 0.2375], ["C", 0.0, 0.8333, 0.2375], ["C", 0.0, 0.3333, 0.2375], ["H", 0.1667, 0.6667, 0.2613], ["H", 0.3333, 0.0, 0.2613], ["H", 0.1667, 0.1667, 0.2613], ["H", 0.3333, 0.5, 0.2613], ["H", 0.5, 0.8333, 0.2613], ["H", 0.5, 0.3333, 0.2613], ["H", 0.6667, 0.6667, 0.2613], ["H", 0.8333, 0.0, 0.2613], ["H", 0.6667, 0.1667, 0.2613], ["H", 0.8333, 0.5, 0.2613], ["H", 0.0, 0.8333, 0.2613], ["H", 0.0, 0.3333, 0.2613], ["N", 0.7775, 0.2648, 0.7958], ["N", 0.4895, 0.1618, 0.7586], ["N", 0.2342, 0.1223, 0.797], ["N", 0.15, 0.1609, 0.911], ["N", 0.1875, 0.3241, 0.9622], ["N", 0.9988, 0.0093, 0.6464], ["N", 0.1692, 0.6347, 0.901], ["Al", 0.9988, 0.7743, 0.7725], ["Al", 0.3313, 0.6876, 0.7147], ["N", 0.8125, 0.1537, 0.9627], ["Al", 0.4974, 0.4847, 0.8906], ["N", 0.674, 0.1564, 0.9094], ["Al", 0.605, 0.5809, 0.7875], ["N", 0.971, 0.8534, 0.8057], ["N", 0.6351, 0.4405, 0.7996], ["N", 0.8384, 0.1703, 0.6485], ["Al", 0.1483, 0.9613, 0.8242], ["Si", 0.0035, 0.3564, 0.6601], ["Si", 0.8223, 0.7819, 0.8294], ["Al", 0.0193, 0.001, 0.888], ["Al", 0.6885, 0.9821, 0.7201], ["Al", 0.3151, 0.5456, 0.7748], ["Al", 0.1496, 0.3161, 0.8952], ["Al", 0.5814, 0.2521, 0.7238], ["N", 0.6956, 0.8409, 0.6476], ["Si", 0.8495, 0.31, 0.7178], ["Si", 0.5042, 0.3331, 0.9468], ["Si", 0.6323, 0.4426, 0.8381], ["N", 0.8556, 0.9092, 0.8556], ["N", 0.3049, 0.603, 0.8497], ["N", 0.1819, 0.806, 0.8371], ["Si", 0.153, 0.2237, 0.783], ["N", 0.529, 0.7964, 0.7254], ["N", 0.5072, 0.0243, 0.9607], ["Al", 0.9955, 0.6307, 0.8291], ["Al", 0.8898, 0.4309, 0.7695], ["Al", 0.66, 0.3162, 0.8922], ["Al", 0.198, 0.7032, 0.7695], ["Al", 0.8356, 0.0045, 0.9473], ["N", 0.2057, 0.5727, 0.745], ["N", 0.1609, 0.8283, 0.6471], ["N", 0.8352, 0.6633, 0.9587], ["Si", 0.8413, 0.1607, 0.7767], ["N", 0.172, 0.8347, 0.9598], ["N", 0.497, 0.488, 0.6483], ["Al", 0.3185, 0.7498, 0.829], ["Al", 0.8105, 0.2967, 0.8379], ["N", 0.1858, 0.8622, 0.7529], ["Al", 0.1628, 0.0152, 0.6607], ["N", 0.006, 0.6111, 0.7864], ["N", 0.3236, 0.651, 0.9608], ["N", 0.6654, 0.6282, 0.7031], ["N", 0.325, 0.1747, 0.6462], ["Al", 0.8388, 0.6592, 0.8885], ["Al", 0.1919, 0.8902, 0.8803], ["Al", 0.5513, 0.8058, 0.7689], ["N", 0.8483, 0.4934, 0.9022], ["N", 0.6927, 0.7617, 0.8029], ["N", 0.6898, 0.8314, 0.9609], ["N", 0.1827, 0.2496, 0.7442], ["Si", 0.5221, 0.6246, 0.7203], ["N", 0.1527, 0.0054, 0.7035], ["N", 0.6576, 0.3095, 0.8515], ["Si", 0.989, 0.6638, 0.6614], ["Al", 0.3332, 0.5137, 0.6618], ["N", 0.157, 0.3607, 0.6473], ["Al", 0.1718, 0.6592, 0.9437], ["N", 0.5064, 0.4916, 0.9604], ["N", 0.4581, 0.2813, 0.7], ["Si", 0.8341, 0.1628, 0.8929], ["Al", 0.1583, 0.4319, 0.8354], ["N", 0.5268, 0.3486, 0.9106], ["Al", 0.847, 0.9083, 0.7793], ["N", 0.485, 0.9873, 0.6482], ["N", 0.9313, 0.2944, 0.7503], ["Al", 0.8437, 0.4981, 0.9446], ["Al", 0.6491, 0.1514, 0.6634], ["Al", 0.6702, 0.6692, 0.9437], ["N", 0.5025, 0.8092, 0.8877], ["N", 0.126, 0.2629, 0.8539], ["N", 0.6643, 0.3266, 0.9606], ["N", 0.3381, 0.1731, 0.96], ["N", 0.1818, 0.0427, 0.8602], ["N", 0.984, 0.3266, 0.9014], ["Al", 0.6785, 0.6631, 0.6626], ["Al", 0.3058, 0.0524, 0.7685], ["N", 0.9922, 0.71, 0.6995], ["Al", 0.3359, 0.9976, 0.9441], ["N", 0.991, 0.5069, 0.6472], ["N", 0.8076, 0.6226, 0.8455], ["N", 0.0038, 0.5168, 0.9611], ["N", 0.2026, 0.3916, 0.7976], ["Al", 0.5058, 0.969, 0.9014], ["N", 0.0075, 0.8262, 0.902], ["N", 0.3711, 0.7476, 0.7899], ["Si", 0.3321, 0.6443, 0.8864], ["N", 0.3533, 0.5303, 0.7021], ["N", 0.7814, 0.4247, 0.7332], ["N", 0.806, 0.1433, 0.8554], ["N", 0.344, 0.9714, 0.9051], ["N", 0.6839, 0.1602, 0.7061], ["N", 0.8813, 0.8016, 0.747], ["Al", 0.0068, 0.8312, 0.9439], ["N", 0.0149, 0.0072, 0.9611], ["N", 0.6323, 0.3079, 0.6488], ["N", 0.9603, 0.1147, 0.795], ["N", 0.3341, 0.6811, 0.6472], ["N", 0.9915, 0.4698, 0.8475], ["N", 0.3326, 0.4935, 0.9042], ["N", 0.2935, 0.8214, 0.6976], ["Al", 0.2772, 0.206, 0.7157], ["Si", 0.8445, 0.9992, 0.6611], ["Al", 0.9481, 0.9187, 0.7135], ["Al", 0.9398, 0.1051, 0.8393], ["Al", 0.8133, 0.6161, 0.7203], ["Si", 0.0034, 0.486, 0.8886], ["N", 0.8443, 0.9946, 0.6989], ["N", 0.4698, 0.4155, 0.8517], ["Al", 0.6054, 0.2664, 0.7888], ["Al", 0.2881, 0.2387, 0.8502], ["Si", 0.1679, 0.1694, 0.9472], ["Si", 0.163, 0.8474, 0.713], ["Si", 0.332, 0.8324, 0.6603], ["Si", 0.481, 0.3131, 0.6621], ["N", 0.8373, 0.0118, 0.9064], ["N", 0.8414, 0.6633, 0.6467], ["N", 0.0001, 0.3648, 0.6972], ["Al", 0.3308, 0.4972, 0.9463], ["Al", 0.696, 0.8427, 0.8859], ["N", 0.6724, 0.6641, 0.9013], ["Al", 0.1242, 0.3837, 0.7288], ["N", 0.4948, 0.5899, 0.7591], ["N", 0.7246, 0.9898, 0.7625], ["Si", 0.67, 0.162, 0.9488]]}, "definitions": "The barrier for holes is the channel's valence edge less the insulator's, and that for electrons is the insulator's conduction edge less the channel's. By our own rule, the glass's valence edge passes over one filled level for every 20 anions, which in oxides usually puts it 0.2 to 0.7 eV under the highest, and with nitrogen can put it further. Its conduction edge passes over up to as many empty levels that are spread over fewer than ten atoms.", "run_times": ["r²SCAN and HSE06 on the channel's crystal (8 atoms): 8 s on 16 vCPUs (Intel Xeon).", "melt, quench and vibrations of the glass with PET-MAD, 6 runs (147 atoms): 3,031 to 4,917 s each on 4 vCPUs (AMD EPYC, Intel Xeon).", "r²SCAN relaxation of the glass in the DFT code, 6 runs (147 atoms): 111 to 225 s each on 16 vCPUs (AMD EPYC, Intel Xeon).", "levels of the glass in the DFT code, once with HSE06 and twice with dielectric-dependent PBE0, 6 runs (147 atoms): 266 to 1,274 s each on 16 vCPUs (Intel Xeon).", "melt and quench of the insulator on the channel with PET-MAD, 10 runs (302 atoms): 740 to 1,794 s each on 16 vCPUs (AMD EPYC, Intel Xeon).", "r²SCAN relaxation of the stack in the DFT code, 10 runs (398 atoms): 158 to 605 s each on 16 vCPUs (AMD EPYC, Intel Xeon)."]}